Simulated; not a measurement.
{"formula": "Sr2MgAu", "space_group": "Amm2", "property": "plasma frequency and Fermi velocity", "method": {"name": "r²SCAN", "program": "The DFT code and BoltzTraP2 26.3.1", "known_error": "In our tests on 28 metals, its plasma frequencies missed the measured ones by 13% in the median and were mostly too high, most of all in the magnets Fe and FeSn, at 1.7 and 2.6 times the measured."}, "notes": ["BoltzTraP2 interpolated the bands from 638 irreducible k-points. The sums over the Fermi surface are at 300 K, without spin–orbit coupling. The plasma frequency is Drude's, unscreened. All electrons are taken to have one mean free path λ, which isn't calculated. Correlations that make electrons heavier are left out."], "values": {"plasma_frequency_eV": 3.67, "rms_fermi_velocity_1e5_m_per_s": 5.09, "resistivity_times_mean_free_path_1e-16_ohm_m2": 20.8, "lowest_plasma_frequency_eV": 2.96, "highest_plasma_frequency_eV": 4.32, "resistivity_times_mean_free_path_along_best_axis_1e-16_ohm_m2": 15.7, "resistivity_times_mean_free_path_along_worst_axis_1e-16_ohm_m2": 31.3}, "structure": {"cell": {"a": 4.619, "b": 4.782, "c": 12.22}, "sites": [["Sr", "2a", 0, 0, 0], ["Sr", "2b", 0.5, 0, 0.2912], ["Mg", "2a", 0, 0, 0.6981], ["Au", "2b", 0.5, 0, 0.5783]], "relaxed_in": "r²SCAN", "starting_structure": "a calculated one from the Alexandria database"}, "ground_state": {"method": "r²SCAN", "program": "dft", "energy_above_hull_meV_per_atom": 66, "magnetic_order": "none"}, "notes_on_the_results": {"notes": ["The plasma frequency is 4.32 eV along a, 3.61 along b and 2.96 along c, with a root mean square of 3.67. On their own k-mesh, these sums have 0.67 states per eV and atom at the Fermi level.", "The resistivity times λ is 15.7 × 10⁻¹⁶ Ω m² along a, 20.5 along b and 31.3 along c, with a harmonic mean of 20.8."]}, "run_times": {"this_property": ["r²SCAN single point with band energies, 4 runs (4 atoms, 320 k-points): from 19 s (bands at 106 k-points) to 34 s (bands at 320 k-points) on 4 vCPUs (AMD EPYC), summing to 1.8 min.", "r²SCAN single point with band energies (4 atoms, 320 k-points, bands at 638 k-points): 14 s on 16 vCPUs (AMD EPYC).", "BoltzTraP2, band interpolation and Boltzmann transport, 3 runs (4 atoms, 4 bands): from 4 s (106 irreducible k-points) to 6 s (638 irreducible k-points) on 4 vCPUs (Intel Xeon), summing to 14 s.", "Together these used 12 vCPU-minutes."]}}